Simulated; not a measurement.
{"formula": "Fe3Ga", "space_group": "Pm-3n", "property": "relaxed structure and formation energy", "method": {"name": "r²SCAN", "program": "dft", "known_error": "On magnetic metals in our tests, it missed measured formation enthalpies by 0.08 eV per atom and volumes by 2% on average. Its competing phases and elements may have used any of our builds. Put on one zero, their energies agreed within 0.13 meV per atom in nine of ten, but about one magnetic run in fifty ended in another state."}, "notes": ["A learned potential took the relaxation's first steps, and DFT finished it. No distortion of lower symmetry was looked for, except any that an order of spins or orbitals brings, so the crystal may be unstable against one.", "The hull is built from a list of measured and predicted phases of these elements, in the same method. Most of those were relaxed by a learned potential and then loosely by DFT, which in a few left the potential's cell as it was.", "In our tests the cohesive energies of 22 transition metals missed by 0.4 eV per atom on average, and a compound carries its elements' errors in proportion.", "The states at the Fermi level are averaged over about 0.1 eV.", "The formation energy is relative to ferromagnetic bcc Fe and α-Ga.", "r²SCAN puts the magnetic metals Cr, Fe and Co too low in energy beside many of their compounds, so one that has been made can seem unstable, most of all where that element is among its competing phases. In our tests, the formation energies of CoSb, Co₂P, Zr₂Co, HfCo₂, FeGe, FeSi and Cr₃Si lay about 0.1 to 0.2 eV per atom above measured ones, but those of Pt's alloys with Cr or Fe (CrPt₃, FePt, FePt₃ and Fe₃Pt) lay about as far below.", "r²SCAN can give a metal moments that are too large, or that the real one lacks, and can choose the wrong order."], "structure": {"cell": {"a": 4.62}, "sites": [["Fe", "6c", 0.25, 0, 0.5], ["Ga", "2a", 0, 0, 0]], "relaxed_in": "r²SCAN", "before_relaxation": {"source": "a calculated one from the Alexandria database", "space_group": "Pm-3n", "cell": {"a": 4.605}, "sites": [["Fe", "6c", 0.25, 0, 0.5], ["Ga", "2a", 0, 0, 0]]}}, "values": {"formation_energy_eV_per_atom": -0.054, "energy_above_hull_meV_per_atom": 72, "cohesive_energy_eV_per_atom": 4.26, "band_gap_eV": 0.0, "states_at_fermi_level_per_eV_per_atom": 0.54, "unenhanced_sommerfeld_coefficient_mJ_per_K2_per_mol_of_atoms": 1.28, "density_g_per_cm3": 7.99, "volume_Å3_per_atom": 12.33, "magnetic_order": "ferromagnetic", "kind_of_order_is_decided_in_this_method": true, "net_moment_μB_per_formula_unit": 7.59, "dimensions_of_bonding": 3, "is_polar": false, "nearest_neighbours_Å": {"Fe–Fe": 2.31, "Fe–Ga": 2.58}, "neighbours": {"Fe": "10 Fe (2 at 2.31 and 8 at 2.83 Å) and 4 Ga at 2.58 Å", "Ga": "12 Fe at 2.58 Å [icosahedron]"}, "lowest_mixture_of_other_formulas": [{"formula": "Fe7Ga3", "space_group": "C2/m", "share_of_atoms": 0.625, "formation_energy_eV_per_atom": -0.106, "structure_is_from": "OQMD"}, {"formula": "Fe5Ga", "space_group": "C2/m", "share_of_atoms": 0.375, "formation_energy_eV_per_atom": -0.09, "structure_is_by_analogy": true}], "energy_above_that_mixture_meV_per_atom": 46}, "measured": ["Measured on GaFe3 (Pm-3m): volume 12.45 Å³/atom (diffraction).", "Measured on GaFe3 (Pm-3m): volume 12.67 Å³/atom (diffraction)."], "notes_on_the_results": {"notes": ["The crystal lies 72 meV per atom above another structure of this formula, a measured one (COD 1525358) in space group Pm-3m. That structure has a formation energy of −0.126 eV per atom and 12.1 Å³ per atom, and is listed with 4 atoms in its primitive cell. On its own mesh of k-points, that structure's gap is zero in r²SCAN."]}, "run_times": {"relaxation_and_ground_state": ["The learned potential PET-OMat, first guess at the structure, which DFT may not use (8 atoms): 7 s on 4 vCPUs (AMD EPYC).", "r²SCAN single point, 9 runs: from 4 s (8 atoms, 5×5×5 k-mesh, spin-polarised) to 23 s (8 atoms, 500 k-points, spin-polarised, light settings) on 4 vCPUs (AMD EPYC), summing to 1.8 min.", "r²SCAN single point, 4 runs (16 atoms, spin-polarised): from 7 s (250 k-points, light settings) to 26 s (480 k-points) on 16 vCPUs (AMD EPYC), summing to 51 s.", "r²SCAN relaxation, 3 runs (spin-polarised): from 11 s (8 atoms, 500 k-points, 6 steps) to 24 s (16 atoms, 6×6×6 k-mesh, 9 steps) on 16 vCPUs (AMD EPYC), summing to 56 s.", "r²SCAN single point with band energies, 2 runs (8 atoms, 864 k-points, bands at 85 k-points, spin-polarised): 16 to 17 s each on 4 vCPUs (AMD EPYC).", "Together these used 38 vCPU-minutes."]}}